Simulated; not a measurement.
{"formula": "Tl3Mn2VF9", "space_group": "P-3m1", "property": "refractive index and optical absorption", "method": {"name": "r²SCAN+U by independent particles, moved to HSE06's gap, without excitons, local fields, phonons or spin–orbit coupling", "program": "dft", "known_error": "We have no test on magnets, and in our tests on 54 other crystals with direct gaps over 1.2 eV, it missed the refractive index measured below the gap by 3% on average."}, "notes": ["In a magnet one shift for all transitions is crude, and those within an ion's own shell, which colour many such crystals, are missing. If p, d or f levels of Tl form a band edge, spin–orbit coupling mixes them, which can brighten a weak or forbidden transition, though not one that parity forbids.", "HSE06 can hold up moments and open a false gap in a compound that is really a metal, as many with one d electron or a mixed valence are.", "The onsets share the error of HSE06's gap. In our tests on 44 magnetic insulators of 3d metals, HSE06 missed the measured gap, mostly an edge of absorption, by 0.7 eV on average, and was usually too wide.", "The remaining notes are on the crystal's structure and ground state.", "In our tests on five chlorides and bromides, the gap in r²SCAN with a U was up to 1.5 eV too narrow. We have tested no fluoride, whose gap may be several eV too narrow.", "With spin–orbit coupling a gap in r²SCAN+U is usually too narrow, so it needn't be nearer the real one than the gap without.", "r²SCAN+U can choose the wrong magnetic order, or give one to a crystal that really has none."], "caution": "Some of these results are doubtful; see the notes after them.", "structure": {"cell": {"a": 5.976, "c": 7.318}, "sites": [["Tl", "1a", 0, 0, 0], ["Tl", "2d", "1/3", "2/3", 0.3349], ["Mn", "2d", "1/3", "2/3", 0.8321], ["V", "1b", 0, 0, 0.5], ["F", "3e", 0.5, 0, 0], ["F", "6i", 0.1656, 0.8344, 0.6648]], "relaxed_in": "r²SCAN+U (U = 1.7 eV on Mn and 1 eV on V)", "starting_structure": "a calculated one from the Alexandria database"}, "values": {"refractive_index_at_long_wavelengths": 1.79, "electronic_permittivity": 3.21, "refractive_index_at_589_nm": 1.83, "birefringence_at_long_wavelengths": 0.001, "birefringence_at_589_nm": 0.002, "abbe_number": null, "onset_of_direct_absorption_at_1_per_μm_eV": 3.57, "onset_above_band_gap_eV": 1.35, "onset_of_direct_absorption_at_10_per_μm_eV": 5.64, "direct_absorption_at_589_nm_per_μm": 0, "efficiency_of_an_ideal_solar_cell_0.5_μm_thick_by_direct_absorption_percent": 3.0}, "ground_state": {"method": "r²SCAN+U", "program": "dft", "energy_above_hull_meV_per_atom": 1, "magnetic_order": "ferrimagnetic", "kind_of_order_is_decided_in_this_method": false}, "notes_on_the_results": {"notes": ["Every transition is moved up by 0.87 eV, which makes the least direct gap 2.22 eV, as in HSE06. That is also its band gap.", "The transition across r²SCAN+U's least direct gap, at L, is forbidden or nearly so: its Kane energy 2|p|²/m is under 0.01 eV. No transition at that point up to 3.0 eV higher has a mean Kane energy of 1 eV.", "Direct absorption that is under 1 per μm, but can still matter in a thick piece, begins at the least direct gap of 2.22 eV.", "Up to 9 eV, the mean ε₂, smoothed by 0.1 eV, has a peak of 3.7 at 7.3 eV.", "The mean index rises by 0.0294 from 656 to 486 nm, for an Abbe number of 28.2, which doesn't count, since the crystal absorbs at or near those wavelengths.", "Sunlight (AM1.5G) offers 10.3 mA/cm² above the band gap of 2.22 eV, of which a film 500 nm thick on a mirror, with no reflection at its front, absorbs 1.7. With only the radiative loss of a perfect absorber with that gap, a film's efficiency would be 3.0%.", "Spin–orbit coupling, which is left out, narrows the band gap by an estimated 0.20 eV, and may move the onsets by as much. The absorption at 589 nm could then be much stronger.", "The remaining notes are on the crystal's structure and ground state.", "The magnetic order is undecided, since the lowest states are too close to rank with confidence."]}, "run_times": {"this_property": ["HSE06 single point with band energies (15 atoms, 36 k-points, bands at 3 k-points, spin-polarised): 39 s on 16 vCPUs (AMD EPYC).", "r²SCAN+U single point with independent-particle optics (15 atoms, 288 k-points, 137 bands, k·p interpolation between the k-points, spin-polarised): 97 s on 16 vCPUs (Intel Xeon).", "r²SCAN+U single point with independent-particle optics (15 atoms, 288 k-points, 1 k-point for the optics, 35 empty bands, spin-polarised): 46 s on 16 vCPUs (AMD EPYC).", "Together these used 49 vCPU-minutes."]}}